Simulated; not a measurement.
{"property": "adsorption energy", "adsorbate": "SiMe3(NEt2)", "adsorbate_name": "(diethylamino)trimethylsilane", "adsorbate_formula": "C7H19NSi", "surface": "Ru(0001), with a full layer of H in fcc hollows", "series": ["Adsorption of trimethylsilyl compounds, Me3SiX, on Ru(0001), with a full layer of H in fcc hollows, changing the group X", "Adsorption of SiMe3(NEt2) on Ru(0001), changing how the surface is ended"], "definition": "The energy of the slab with one adsorbate, less those of the relaxed clean slab and the free adsorbate, so that a negative one means binding. It has no zero-point, thermal or spin–orbit term.", "method": "Plane-wave PAW DFT, with a dipole correction and Gaussian smearing of 0.2 eV, extrapolated to none. r²SCAN+rVV10 relaxed the slabs at a cutoff of 570 eV with a shifted 2×2 mesh, and their energies are single points with a shifted 3×3 mesh. rev-vdW-DF2 and vdW-DF2 each relaxed the lowest structure and its references again, with no search of its own (so a looser form may be lower in it) and with the slab scaled to its own lattice, at 510 eV (570 for vdW-DF2). The free adsorbate is in a box, at Γ with 0.01 eV of smearing, relaxed from a conformer that the learned potential OrbMol chose. The DFT code's cutoffs are the middle of a smooth edge, and its single points have its search for lower electronic states. The slab's runs have no spin.", "slab": "The slab was cut from the bulk crystal, with 4 atomic layers. The lowest 2 are held at the bulk's places. Its cell has 64 Ru and 16 H, and one adsorbate on one side, which is 0.99 per nm².", "search": "The learned potential PET-MAD with D3 and another learned potential proposed poses from 240 starts and 48 further moves. DFT took a few steps in 10 trials, and went on to relax 5. The search was for the whole molecule, and didn't look for its reactions, whose products may lie much lower. Starts were put in contact, so a barrier may lie between the gas and a structure here.", "known_errors": "This sort of face wasn't checked against measurements. On others r²SCAN+rVV10 mostly bound small adsorbates too strongly, with mean errors of 23% for atoms, radicals and CO on bare metals, 31% for other molecules there and 41% on bare conducting compounds. Against the RPA on its own structures, on Cu, Ru, Mo and TiN, r²SCAN+rVV10 bound molecules more strongly by 0.42 eV on average (44%, in 38 cases), and atoms and radicals by 0.45 eV (12%, in 17). rev-vdW-DF2 did so by 21% and 13%. In 70 random cases, two searches that were at least as thorough as this one differed by over 0.05 eV in five (by up to 1.2 eV, or about 50%), and in a sixth only one of them found a minimum with the molecule whole. So a lower structure is missed in a few per cent or more. In 25 cases, 1.3 to 2 times the area moved the energy by 0.02 eV on average (1%), and 0.19 at most. On ten metallic faces two more held layers moved CO's and O's energies by 0.06 eV on average (2%), and by 0.13 at most.", "adsorption_energy_eV": {"r²SCAN+rVV10": -0.74, "rev-vdW-DF2": -0.64, "vdW-DF2": -0.59}, "agreement": "The 3 functionals agree on the sign. They span 0.15 eV, or 20% of r²SCAN+rVV10's value.", "lower_product_from_another_start": {"about": "So in r²SCAN+rVV10 the whole adsorbate is at best metastable. The barrier to this wasn't calculated and may be high, and other products may lie lower.", "binding": "It has become C7H20NSi (with H from the slab, with no bond to the surface). Within the slab 3 Ru–H bonds opened.", "energy_from_the_same_zero_eV": {"r²SCAN+rVV10": -0.77, "rev-vdW-DF2": -0.68, "vdW-DF2": -0.56}}, "log10_of_the_desorption_rate_per_s": {"about": "Only an estimate, which takes the binding energy for the barrier. Its prefactor of 1e16 per second is assumed, and could be off by two or three powers of ten. Each 0.1 eV of error in the energy is about another, and r²SCAN+rVV10 mostly binds too strongly, so the true rate is probably higher, and may lie outside the range. A reaction may come first.", "150 °C": {"r²SCAN+rVV10": 7, "range_over_the_functionals": [7, 9]}, "300 °C": {"r²SCAN+rVV10": 9, "range_over_the_functionals": [9, 11]}}, "in_r²SCAN+rVV10": {"geometry": {"about": "A bond here is a distance within 0.4 Å of the sum of two covalent radii, or 0.3 Å with H.", "binding": "No atom of it is within bonding distance of the surface, and it has no ordinary hydrogen bond.", "pair_that_comes_nearest_to_a_bond_ang": {"adsorbate H to surface Ru": 2.69}, "height_of_its_lowest_C_over_the_outermost_Ru_ang": 3.67, "its_most_changed_bonds_free_and_adsorbed_ang": {"C–H": [[1.096, 1.112], [1.091, 1.093], [1.091, 1.093], [1.096, 1.094]], "Si–N": [[1.728, 1.743]]}, "largest_move_in_the_slab_but_for_H_ang": {"Ru": 0.01}, "shortest_distance_to_its_periodic_images_ang": 4.25}, "parts_of_the_energy_eV": {"straining_the_slab": 0.01, "straining_the_adsorbate": 0.04, "between_its_periodic_images_without_the_slab": -0.02, "joining_the_two_in_those_shapes": -0.77}, "rVV10's_term_within_the_whole_eV": -0.61, "bader_charges_e": {"net_on_the_adsorbate's_atoms": 0.06}, "dipole_of_the_free_adsorbate_debye": 0.35, "work_function_clean_and_covered_eV": [5.08, 4.62], "d_band_centre_of_the_clean_site_from_the_fermi_level_eV": {"Ru": -1.82}, "other_relaxed_structures": [{"binding": "No atom of it is within bonding distance of the surface, and it has no ordinary hydrogen bond.", "energy_from_the_same_zero_eV": -0.71}], "structure": {"about": "In Å, from the slab's nearest atom, with z along the outward normal.", "cell_ang": [[10.788, 0.0, 0.0], [-5.394, 9.343, 0.0], [0.0, 0.0, 28.0]], "adsorbate": ["Si -1.06 1.04 3.87", "C -1.18 1.31 5.73", "H -0.20 1.36 6.20", "H -1.74 0.49 6.20", "H -1.70 2.24 5.94", "C -0.16 2.52 3.14", "H 0.85 2.63 3.55", "H -0.07 2.41 2.05", "H -0.70 3.45 3.34", "C -2.77 0.92 3.15", "H -2.76 0.84 2.07", "H -3.33 1.83 3.40", "H -3.33 0.07 3.55", "C 2.22 -0.41 2.90", "C 1.19 -0.52 4.02", "N -0.19 -0.43 3.57", "C -0.61 -1.46 2.64", "C -0.39 -2.89 3.12", "H 3.24 -0.42 3.31", "H 2.14 -1.25 2.20", "H 2.08 0.51 2.33", "H 1.35 -1.45 4.58", "H 1.36 0.29 4.74", "H -1.67 -1.31 2.42", "H -0.09 -1.35 1.66", "H 0.67 -3.13 3.21", "H -0.87 -3.05 4.09", "H -0.83 -3.58 2.40"], "nearest_atoms_of_the_slab": ["H 0.00 0.00 0.00", "H -2.69 -0.05 0.00", "H -1.38 -2.40 -0.01", "H -1.36 2.29 0.00", "H 1.36 -2.39 0.01", "H 2.69 -0.04 -0.01", "H 1.36 2.29 0.00", "Ru 0.00 -1.60 -1.02", "H 0.00 -4.71 0.01", "H -4.05 2.29 0.01", "H 0.00 4.63 0.01", "H 4.05 -2.38 0.01", "Ru 0.00 3.07 -1.03", "H -2.70 -4.72 0.01", "Ru 2.69 -1.60 -1.03", "Ru -4.05 0.74 -1.03", "Ru -1.35 0.74 -1.03", "Ru 1.34 0.74 -1.03", "H -5.40 -0.04 0.01", "Ru -1.35 -3.94 -1.03", "H 4.04 2.29 0.01", "H -4.05 -2.38 0.01", "Ru -2.70 -1.60 -1.03", "Ru -2.70 3.07 -1.03", "Ru 4.04 0.74 -1.03"]}}, "as_the_other_functionals_relaxed_it": {"rev-vdW-DF2": {"lattice_longer_by_percent": 0.5, "distance_from_its_H_to_Ru_ang": 2.71}, "vdW-DF2": {"lattice_longer_by_percent": 3.6, "distance_from_its_H_to_Ru_ang": 2.95}}, "orbital_levels_from_the_vacuum_eV": {"about": "An empty level within 1.2 eV of the vacuum is left out.", "r²SCAN+rVV10": {"free_adsorbate": {"highest_filled": -4.85}}}, "runs_below": "They are those on the slab with its adsorbate, and any that ran out of memory. The references' had like inputs, and are left out with their warnings. The first steps were stopped after six on purpose, which the DFT code can call a failure.", "run_times": ["relaxations with a learned potential, and not DFT (108 atoms): 49 s on one shared H100.", "search for poses with the learned potential PET-MAD-S 1.6.0 and D3 (108 atoms): 858 s on 16 vCPUs (Intel Xeon).", "r²SCAN+rVV10 first steps from several poses in the DFT code, 3 runs (108 atoms): 479 to 1,912 s each on 8 vCPUs (AMD EPYC, Intel Xeon).", "r²SCAN+rVV10 relaxation, 4 runs (108 atoms): 96 to 824 s each on 8 vCPUs (AMD EPYC, Intel Xeon).", "r²SCAN+rVV10 single point, 5 runs (108 atoms): 313 to 1,104 s each on 8 vCPUs (AMD EPYC, Intel Xeon).", "rev-vdW-DF2 relaxation, 2 runs (108 atoms): 377 to 441 s each on 8 vCPUs (AMD EPYC, Intel Xeon).", "rev-vdW-DF2 single point, 2 runs (108 atoms): 126 to 256 s each on 8 vCPUs (AMD EPYC, Intel Xeon).", "vdW-DF2 relaxation, 2 runs (108 atoms): 307 to 456 s each on 8 vCPUs (AMD EPYC, Intel Xeon).", "vdW-DF2 single point, 2 runs (108 atoms): 107 to 121 s each on 8 vCPUs (AMD EPYC)."]}